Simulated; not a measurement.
{"formula": "Sn4O(PO4)2", "space_group": "P-1", "property": "orbital make-up of the electronic states", "method": {"name": "r²SCAN, with Löwdin's projections of the states", "program": "our DFT code", "known_error": "In our tests on 61 crystals, our DFT code and VASP agreed within 0.05 eV on a centre and 1 point on a share nine times in ten, but another choice of orbitals often changes a share by 10 to 60% of itself, and typically moves a centre by 0.1 eV, or by 0.3 for an early metal's d and 0.7 for a metal's p."}, "notes": ["Our DFT code projects the states on free atoms' orbitals, made orthogonal by Löwdin's method, and our own script averages over energy, so counts and shares are approximate.", "A shell's centre is the mean energy of the middle 80% of its filled states, over all its element's atoms, and its marks are the means around their 10% and 90% points. Its count includes its share of the bonds, so a formally empty shell has one too.", "What a shell has below the lowest energy that is counted, as in the 2s bands of N, O and F, is left out, so its count can be short.", "Energies are from the valence-band top, and states are counted down to −12 eV, or −17 for Sn 5s. A shell may have gaps between its marks, so its centre is a mean and needn't be a level. Weight in a distant band can pull a mark far out, and the centre too.", "The shares of the highest filled and the lowest empty state are means over any states that are degenerate with them. Those within 0.3 eV can differ, since a flatter band nearby can outweigh that state.", "The rest of the states lies in shells that aren't named, such as most elements' outer s, or in no orbital, as between the atoms.", "These states are calculated without spin–orbit coupling, which would split Sn 5p.", "The remaining notes are on the crystal's structure and ground state.", "The gap in r²SCAN is typically 20 to 30% too narrow, by our tests."], "caution": "The crystal's structure or ground state is in some doubt; see the notes after the results.", "values": {"filled_shells": {"Sn 5s": {"electrons_per_atom": 1.6, "centre_eV": -4.02, "lower_mark_eV": -8.7, "upper_mark_eV": -0.3}, "Sn 5p": {"electrons_per_atom": 1.2, "centre_eV": -3.39, "lower_mark_eV": -7.2, "upper_mark_eV": -0.5}, "P 3p": {"electrons_per_atom": 1.1, "centre_eV": -6.17, "lower_mark_eV": -8.0, "upper_mark_eV": -3.6}, "O 2p": {"electrons_per_atom": 5.0, "centre_eV": -3.97, "lower_mark_eV": -7.8, "upper_mark_eV": -1.7}}, "shares_within_0.3_eV_of_the_valence_band_top_percent": {"Sn 5s": 42, "O 2p": 34, "Sn 5p": 21, "P 3p": 1, "the rest": 2}, "shares_within_0.3_eV_of_the_conduction_band_bottom_percent": {"Sn 5p": 73, "O 2p": 11, "Sn 5s": 5, "P 3p": 1, "the rest": 10}, "shares_of_the_highest_filled_state_percent": {"Sn 5s": 40, "O 2p": 38, "Sn 5p": 20, "the rest": 1}, "shares_of_the_lowest_empty_state_percent": {"Sn 5p": 73, "O 2p": 10, "Sn 5s": 5, "P 3p": 1, "the rest": 10}}, "structure": {"cell": {"a": 7.177, "b": 7.974, "c": 10.858, "alpha": 69.86, "beta": 77.05, "gamma": 68.49}, "sites": [["Sn", "2i", 0.0263, 0.2379, 0.4512], ["Sn", "2i", 0.1269, 0.0688, 0.0988], ["Sn", "2i", 0.2252, 0.4585, 0.8251], ["Sn", "2i", 0.4571, 0.7832, 0.5948], ["P", "2i", 0.1984, 0.5934, 0.2855], ["P", "2i", 0.4231, 0.0271, 0.8042], ["O", "2i", 0.0625, 0.4779, 0.2849], ["O", "2i", 0.1354, 0.7836, 0.1842], ["O", "2i", 0.1733, 0.6012, 0.4284], ["O", "2i", 0.2105, 0.6875, 0.6554], ["O", "2i", 0.3428, 0.9777, 0.951], ["O", "2i", 0.3463, 0.9292, 0.7361], ["O", "2i", 0.3437, 0.0433, 0.2119], ["O", "2i", 0.3506, 0.2421, 0.7372], ["O", "2i", 0.4212, 0.4797, 0.2543]], "relaxed_in": "r²SCAN", "starting_structure": "a calculated one from the Alexandria database"}, "ground_state": {"method": "r²SCAN", "program": "our DFT code", "energy_above_hull_meV_per_atom": 41, "magnetic_order": "none"}, "notes_on_the_results": {"notes": ["The remaining notes are on the crystal's structure and ground state.", "Started from a learned potential's guess instead, DFT relaxes the crystal into another form, with space group P-1 and 17.61 Å³ per atom, which is 4 meV per atom lower.", "Another structure of this formula, one from the Materials Project in space group P2_1/c, lies 38 meV per atom below the crystal."]}, "run_times": {"this_property": ["Our DFT code, r²SCAN single point with density of states (30 atoms, 48 k-points, 432-point k-mesh for the density of states): 3.3 min on 16 vCPUs (Intel Xeon)."]}}